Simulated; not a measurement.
{"material": "amorphous Ti₀.₆Al₀.₄O₁.₈ on Ge", "family": "amorphous insulators on silicon, germanium and other cubic channels", "design": {"channel": "Ge", "host": "Ti", "guest": "Al", "share": 0.4, "nitrogen": 0}, "what": "one cell of amorphous Ti₀.₆Al₀.₄O₁.₈", "formula": "Al16Ti24O72", "method": "Quenched from the melt with the learned potential PET-MAD, which also gave the vibrations, and relaxed with its cell in r²SCAN (our DFT code). The gap with vibrations is from one snapshot, so its difference from the gap at rest is noisy. A gap is at Γ. It passes over one filled level for every 20 anions, and up to as many empty ones that are spread over fewer than ten atoms. The optical permittivity is from r²SCAN in VASP.", "check_against_measurements": {"summary": "This method failed its check, against internal photoemission from one group on 12 channels and photoemission from seven groups on silicon. Between channels, a change in the insulator's conduction edge over the channel's valence edge was 0.68 eV off (root mean square), where 0.5 was allowed and predicting no change gives 0.70. A change of insulator was 0.69 eV off for electrons, against 0.64, and 0.87 for holes, against 0.92. Without silica, both were about twice as far off as predicting no change. Against internal photoemission, the conduction edges of insulators other than silica lay 0.5 eV too low on silicon, on average, and 0.5 eV too high on germanium. Barriers for holes were 0.7 eV too high on average, and Al₂O₃'s and HfO₂'s on silicon 0.9 to 2.3 eV too high. Nine of the alloy channels weren't compared, SiGe among them. The channel's gap, which the barrier for electrons subtracts, is unchecked, as are the density, the permittivity and the bonds.", "properties": {}}, "caveats": ["By our own rule, a cell is partly crystallised if its cations' strongest Bragg peak is over half a perfect crystal's. Glassy ones have 0.15 to 0.4 of it, and some lie between.", "The hybrid's gaps of these glasses can miss those of real films by about 2 eV either way. Silica's is 9.9 eV against a measured 8.9 (Afanas'ev and Stesmans, 2000)."], "quench_ps": 14.4, "partly_crystallised": false, "density_g_cm3": 3.035, "optical_permittivity_zz": 3.498, "gap_ev": {"r2scan": 3.337, "hse06": 4.586, "dielectric_dependent_pbe0": 5.718, "dielectric_dependent_pbe0_with_vibrations": 5.742}, "cations": {"Al": {"anions_around": 4.188, "median_bond_angstrom": 1.776}, "Ti": {"anions_around": 5.0, "median_bond_angstrom": 1.902}}, "largest_force_left_ev_angstrom": 0.048, "structure_from_learned_potential": {"lattice_angstrom": [[11.451, 0.0, 0.0], [0.0, 11.451, 0.0], [0.0, 0.0, 11.451]], "sites_fractional": [["O", 0.4495, 0.4962, 0.771], ["O", 0.8367, 0.88, 0.349], ["O", 0.3026, 0.3962, 0.2133], ["Ti", 0.7895, 0.8534, 0.9276], ["Al", 0.7807, 0.1226, 0.8659], ["O", 0.9571, 0.7001, 0.4017], ["O", 0.7005, 0.0052, 0.9406], ["Ti", 0.4008, 0.7248, 0.0732], ["Al", 0.3167, 0.211, 0.5352], ["O", 0.5626, 0.2719, 0.7723], ["Al", 0.1645, 0.8033, 0.9373], ["O", 0.3893, 0.6414, 0.2336], ["O", 0.0951, 0.5526, 0.1706], ["Al", 0.2124, 0.5733, 0.5325], ["Al", 0.6361, 0.8078, 0.6772], ["Al", 0.782, 0.0227, 0.5999], ["Ti", 0.1816, 0.8318, 0.6528], ["O", 0.2996, 0.1114, 0.4031], ["Ti", 0.4915, 0.5519, 0.6003], ["O", 0.017, 0.063, 0.1665], ["O", 0.4545, 0.1268, 0.5688], ["O", 0.5608, 0.6403, 0.044], ["Ti", 0.977, 0.1818, 0.2523], ["Ti", 0.5315, 0.9487, 0.9073], ["O", 0.9064, 0.8862, 0.8182], ["O", 0.9286, 0.1176, 0.8776], ["O", 0.0619, 0.5392, 0.5834], ["Al", 0.4638, 0.1706, 0.7197], ["O", 0.6643, 0.5105, 0.8596], ["O", 0.7587, 0.6724, 0.2245], ["O", 0.7384, 0.0464, 0.1756], ["O", 0.4319, 0.8406, 0.9664], ["O", 0.7846, 0.6888, 0.9741], ["O", 0.1218, 0.2679, 0.2787], ["O", 0.2389, 0.7617, 0.0744], ["Ti", 0.2851, 0.237, 0.3005], ["Ti", 0.5211, 0.0009, 0.4908], ["O", 0.864, 0.8967, 0.0495], ["O", 0.3617, 0.5975, 0.9758], ["O", 0.2187, 0.5306, 0.3833], ["O", 0.9966, 0.4526, 0.3673], ["Al", 0.654, 0.1159, 0.0717], ["O", 0.2975, 0.9745, 0.2318], ["O", 0.009, 0.3087, 0.696], ["O", 0.7425, 0.4712, 0.0858], ["O", 0.1623, 0.1901, 0.5576], ["Ti", 0.8664, 0.2469, 0.6634], ["Ti", 0.4715, 0.3311, 0.1481], ["O", 0.6847, 0.0434, 0.4839], ["O", 0.7053, 0.217, 0.9646], ["Ti", 0.4744, 0.7496, 0.3488], ["O", 0.4654, 0.0481, 0.8112], ["O", 0.409, 0.8779, 0.4205], ["O", 0.891, 0.2821, 0.1673], ["O", 0.5732, 0.6742, 0.645], ["Al", 0.7054, 0.6189, 0.0918], ["Al", 0.7258, 0.4365, 0.4773], ["O", 0.1774, 0.8012, 0.3641], ["Al", 0.8979, 0.8023, 0.6869], ["O", 0.3446, 0.2659, 0.6871], ["O", 0.3967, 0.1909, 0.191], ["Ti", 0.1226, 0.4471, 0.2787], ["O", 0.7326, 0.3927, 0.3323], ["O", 0.1931, 0.4432, 0.7936], ["O", 0.6248, 0.7616, 0.3959], ["O", 0.5914, 0.448, 0.5492], ["O", 0.7927, 0.3216, 0.7902], ["O", 0.3238, 0.49, 0.5944], ["O", 0.3421, 0.3212, 0.4231], ["O", 0.5005, 0.3866, 0.9933], ["Ti", 0.7793, 0.7207, 0.3663], ["Ti", 0.7514, 0.0219, 0.326], ["Ti", 0.4506, 0.994, 0.2021], ["Ti", 0.0876, 0.0597, 0.5704], ["O", 0.1023, 0.0049, 0.7222], ["O", 0.6158, 0.2503, 0.158], ["Al", 0.0175, 0.0032, 0.8461], ["Ti", 0.0527, 0.4523, 0.7335], ["O", 0.2221, 0.8039, 0.8004], ["Al", 0.3253, 0.4133, 0.7264], ["O", 0.7999, 0.5752, 0.4736], ["Al", 0.0054, 0.9329, 0.0925], ["O", 0.2326, 0.9562, 0.5561], ["O", 0.7462, 0.114, 0.716], ["O", 0.9211, 0.0931, 0.586], ["Al", 0.0991, 0.6905, 0.1121], ["Ti", 0.3815, 0.5067, 0.3171], ["O", 0.7749, 0.8688, 0.6211], ["Ti", 0.7491, 0.3516, 0.1876], ["O", 0.2443, 0.7123, 0.5774], ["O", 0.5146, 0.4381, 0.2531], ["O", 0.0748, 0.9907, 0.4049], ["O", 0.0951, 0.9429, 0.9662], ["O", 0.5459, 0.9124, 0.6115], ["O", 0.8639, 0.1289, 0.3527], ["O", 0.0252, 0.8103, 0.6106], ["Ti", 0.0262, 0.8387, 0.353], ["O", 0.6361, 0.8364, 0.8301], ["O", 0.0337, 0.8146, 0.1904], ["O", 0.446, 0.6069, 0.44], ["Ti", 0.8109, 0.5814, 0.852], ["Ti", 0.493, 0.5339, 0.9277], ["Al", 0.955, 0.559, 0.4667], ["O", 0.5544, 0.0257, 0.319], ["O", 0.4829, 0.8297, 0.1973], ["O", 0.0486, 0.7116, 0.9722], ["Ti", 0.2482, 0.9459, 0.3872], ["O", 0.8159, 0.3375, 0.5523], ["O", 0.82, 0.6786, 0.7327], ["O", 0.5184, 0.0385, 0.0573], ["O", 0.947, 0.506, 0.839], ["Ti", 0.6582, 0.3414, 0.8659]]}, "structure_after_r2scan": {"lattice_angstrom": [[11.277, -0.088, 0.012], [-0.088, 11.372, 0.096], [0.012, 0.096, 11.661]], "sites_fractional": [["O", 0.4492, 0.4951, 0.7732], ["O", 0.8369, 0.8804, 0.3464], ["O", 0.3023, 0.3961, 0.2173], ["Ti", 0.789, 0.8603, 0.9268], ["Al", 0.7818, 0.1351, 0.8602], ["O", 0.957, 0.7026, 0.4018], ["O", 0.699, 0.011, 0.9395], ["Ti", 0.4016, 0.7227, 0.0766], ["Al", 0.3228, 0.2133, 0.5336], ["O", 0.5574, 0.2696, 0.7804], ["Al", 0.1649, 0.8009, 0.9354], ["O", 0.3892, 0.64, 0.2355], ["O", 0.0922, 0.5528, 0.1758], ["Al", 0.2123, 0.5727, 0.5326], ["Al", 0.629, 0.8115, 0.6786], ["Al", 0.7792, 0.019, 0.5978], ["Ti", 0.1857, 0.8293, 0.6535], ["O", 0.3115, 0.1114, 0.4048], ["Ti", 0.4898, 0.5523, 0.5987], ["O", 0.0231, 0.064, 0.1665], ["O", 0.4609, 0.1319, 0.5702], ["O", 0.559, 0.6384, 0.0457], ["Ti", 0.9776, 0.1809, 0.2511], ["Ti", 0.5307, 0.9513, 0.9075], ["O", 0.9074, 0.887, 0.8166], ["O", 0.931, 0.1183, 0.8747], ["O", 0.0599, 0.5404, 0.5841], ["Al", 0.4625, 0.1681, 0.7192], ["O", 0.6724, 0.509, 0.8622], ["O", 0.7545, 0.6744, 0.2264], ["O", 0.7394, 0.0455, 0.1747], ["O", 0.4344, 0.8382, 0.9695], ["O", 0.7823, 0.6962, 0.9769], ["O", 0.121, 0.2678, 0.2867], ["O", 0.2381, 0.7604, 0.0725], ["Ti", 0.2872, 0.2374, 0.3023], ["Ti", 0.5173, 0.004, 0.4881], ["O", 0.867, 0.9051, 0.0441], ["O", 0.3577, 0.5944, 0.9779], ["O", 0.2181, 0.5292, 0.3867], ["O", 0.9916, 0.4531, 0.3727], ["Al", 0.6562, 0.1164, 0.0709], ["O", 0.2931, 0.9785, 0.2332], ["O", 0.0091, 0.3086, 0.6903], ["O", 0.7476, 0.4761, 0.0901], ["O", 0.1651, 0.1899, 0.5506], ["Ti", 0.8661, 0.2416, 0.6578], ["Ti", 0.4749, 0.3333, 0.1481], ["O", 0.6841, 0.0413, 0.4815], ["O", 0.7075, 0.2215, 0.9679], ["Ti", 0.4713, 0.7507, 0.3471], ["O", 0.4586, 0.0442, 0.8095], ["O", 0.407, 0.8775, 0.4181], ["O", 0.8961, 0.2856, 0.167], ["O", 0.5734, 0.6742, 0.646], ["Al", 0.7057, 0.6225, 0.0941], ["Al", 0.7219, 0.4339, 0.4751], ["O", 0.1769, 0.8006, 0.3604], ["Al", 0.8979, 0.8017, 0.6899], ["O", 0.343, 0.2636, 0.6853], ["O", 0.3967, 0.1919, 0.1926], ["Ti", 0.1186, 0.4477, 0.2849], ["O", 0.732, 0.3904, 0.3335], ["O", 0.1909, 0.4405, 0.793], ["O", 0.6232, 0.766, 0.3952], ["O", 0.587, 0.4459, 0.548], ["O", 0.7921, 0.3022, 0.7902], ["O", 0.3223, 0.4871, 0.5959], ["O", 0.3487, 0.3241, 0.421], ["O", 0.5014, 0.3871, 0.9947], ["Ti", 0.7767, 0.7203, 0.3659], ["Ti", 0.7479, 0.0205, 0.3236], ["Ti", 0.4486, 0.998, 0.2015], ["Ti", 0.0894, 0.0578, 0.57], ["O", 0.1057, 0.0091, 0.7206], ["O", 0.6187, 0.2509, 0.1587], ["Al", 0.0203, 0.0048, 0.8434], ["Ti", 0.0491, 0.4521, 0.7341], ["O", 0.2237, 0.8027, 0.8006], ["Al", 0.3243, 0.4101, 0.7271], ["O", 0.7961, 0.5749, 0.4723], ["Al", 0.0103, 0.9375, 0.0887], ["O", 0.2336, 0.956, 0.5543], ["O", 0.7444, 0.1058, 0.7139], ["O", 0.9202, 0.0912, 0.5823], ["Al", 0.0958, 0.6888, 0.1101], ["Ti", 0.3842, 0.5027, 0.3197], ["O", 0.7728, 0.8645, 0.6224], ["Ti", 0.7526, 0.3543, 0.1904], ["O", 0.2492, 0.7111, 0.5786], ["O", 0.5188, 0.441, 0.25], ["O", 0.0755, 0.99, 0.4029], ["O", 0.0989, 0.9428, 0.9623], ["O", 0.5394, 0.9132, 0.6076], ["O", 0.8629, 0.1294, 0.3509], ["O", 0.0277, 0.8103, 0.6151], ["Ti", 0.0245, 0.8405, 0.3442], ["O", 0.6338, 0.8414, 0.8276], ["O", 0.0325, 0.8148, 0.1845], ["O", 0.4454, 0.6062, 0.4396], ["Ti", 0.82, 0.5837, 0.863], ["Ti", 0.4894, 0.5352, 0.9277], ["Al", 0.9536, 0.5612, 0.4688], ["O", 0.5551, 0.027, 0.3175], ["O", 0.4795, 0.8325, 0.1971], ["O", 0.047, 0.7056, 0.9705], ["Ti", 0.2465, 0.9464, 0.3872], ["O", 0.809, 0.3341, 0.5525], ["O", 0.8308, 0.6714, 0.738], ["O", 0.5162, 0.0411, 0.0571], ["O", 0.9452, 0.4906, 0.8466], ["Ti", 0.6588, 0.3412, 0.8667]]}, "run_times": ["r²SCAN and HSE06 on the channel's crystal in our DFT code (8 atoms): 44 s on 16 vCPUs (Intel Xeon).", "melt, quench and vibrations of the glass with PET-MAD, 6 runs (112 atoms): 2,667 to 2,996 s each on 4 vCPUs (AMD EPYC).", "r²SCAN relaxation of the glass in our DFT code, 6 runs (112 atoms): 187 to 575 s each on 16 vCPUs (AMD EPYC, Intel Xeon).", "levels of the glass in our DFT code, once with HSE06 and twice with dielectric-dependent PBE0, 6 runs (112 atoms): 313 to 1,207 s each on 16 vCPUs (AMD EPYC, Intel Xeon).", "melt and quench of the insulator on the channel with PET-MAD, 10 runs (244 atoms): 1,110 to 1,631 s each on 16 vCPUs (AMD EPYC, Intel Xeon).", "r²SCAN relaxation of the stack in our DFT code, 10 runs (244 atoms): 225 to 374 s each on 16 vCPUs (AMD EPYC, Intel Xeon)."]}